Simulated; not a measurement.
{"formula": "Bi2MnFeO6", "space_group": "P1", "property": "Bader charges", "method": {"name": "r²SCAN+U (U = 1.7 eV on Mn and 2.5 eV on Fe), with Bader's analysis of the density", "program": "our DFT code", "known_error": "In our tests on over 100 crystals, our DFT code's and VASP's mean charges of an element differed by 0.01 e in the median, and by about 0.3 e at most, in perchlorates, where our DFT code's match a calculation with all the electrons."}, "notes": ["A Bader charge is not an oxidation state: in a salt it's usually smaller, and in an alloy it also counts how the atoms share the space.", "Our own script averages the atoms' charges, and gives any maximum of the density on a bond between two like atoms of a non-metal or metalloid to those atoms.", "The values leave out spin–orbit coupling.", "The remaining notes are on the crystal's structure and ground state.", "In our tests on oxides, the gap in r²SCAN with a U missed measured ones by 0.5 eV on average, and was about as often too wide as too narrow.", "r²SCAN+U can choose the wrong magnetic order, or give one to a crystal that really has none.", "With a U, an order of the d orbitals can distort a crystal far more than it really does."], "caution": "The crystal's structure or ground state is in some doubt; see the notes after the results.", "values": {"mean_charges_e": {"Bi": 1.94, "Mn": 1.82, "Fe": 1.9, "O": -1.27}, "mean_basin_volumes_Å3": {"Bi": 17.9, "Mn": 8.0, "Fe": 7.7, "O": 12.4}}, "structure": {"cell": {"a": 5.423, "b": 5.52, "c": 5.657, "alpha": 118.34, "beta": 117.73, "gamma": 90.63}, "sites": [["Bi", "1a", 0, 0, 0], ["Bi", "1a", 0.4735, 0.4887, 0.9839], ["Mn", "1a", 0.7601, 0.3389, 0.5587], ["Fe", "1a", 0.266, 0.8263, 0.5532], ["O", "1a", 0.0568, 0.1544, 0.561], ["O", "1a", 0.0979, 0.6517, 0.1023], ["O", "1a", 0.4394, 0.1134, 0.0545], ["O", "1a", 0.5261, 0.5977, 0.6461], ["O", "1a", 0.6001, 0.1294, 0.6733], ["O", "1a", 0.9528, 0.641, 0.557]], "relaxed_in": "r²SCAN+U (U = 1.7 eV on Mn and 2.5 eV on Fe)", "starting_structure": "a calculated one from the Alexandria database"}, "ground_state": {"method": "r²SCAN+U", "program": "our DFT code", "energy_above_hull_meV_per_atom": 29, "magnetic_order": "antiferromagnetic", "kind_of_order_is_decided_in_this_method": false}, "notes_on_the_results": {"notes": ["The remaining notes are on the crystal's structure and ground state.", "The crystal's relaxation began in space group R3 with 10 atoms in the primitive cell, and didn't keep that symmetry.", "The magnetic order is in doubt, since the runs that ranked the orders may have filled the orbitals differently."]}, "run_times": {"this_property": ["Our DFT code, r²SCAN+U single point with Bader charges (20 atoms, 150 k-points, spin-polarised): 84 s on 16 vCPUs (AMD EPYC)."]}}